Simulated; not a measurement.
{"series": "Scattering at the faces of Mo (bcc), with a thin quenched layer of TiN", "what_changes": "the face", "about": "These values are gathered from the members' own records, and the series may have further members that aren't given here. A pair of members is compared in the methods that have both. The methods disagree on it if two put it in opposite orders, each by more than any stated margin, and it's otherwise too close to tell if one is within that margin. Signs are counted likewise. A percentage is null where the mean size is within the margin. Agreement between methods doesn't show that they're right.", "quantities": [{"quantity": "drift_lost", "methods_and_checks": ["Plane-wave PAW DFT in the DFT code gave the probabilities with which the face reflects each Bloch state at the Fermi level of a half-infinite crystal into each other one. Boltzmann's equation then gave what that costs a current along the face, with the crystal's own band velocities and one mean free path for all states. Nothing is fitted. Structures were relaxed in r²SCAN (with rVV10 under a sheet), in cells about 1 nm wide, but for steps and ordered layers. A learned potential first relaxed any defects and roughness, and annealed or melted any cover that was laid at random, which may have ordered. All methods share those structures. Faces and their endings were chosen by their geometry, and not by their energies. drift_lost is 0 for a face that keeps every electron's velocity along it, and 1 for a diffuse one, and it passes 1 where electrons are turned back. One minus it is the specularity that gives a thick film the same resistivity under Fuchs' boundary condition on this crystal's own Fermi surface. That isn't the one that the free-electron formula would fit, nor the share that keeps its wavevector. The added resistivity times the thickness is for one such face on a film that is much thicker than the mean free path, and doesn't depend on that path. Both are means over the current's directions in the face, unless one is named. A point defect's cross-section is the rise in drift_lost over the flat bare face's, times the area for each defect. The atoms are frozen. Left out are roughness on scales beyond the cell, any conduction by surface states or by a covering layer itself, collisions while an electron lingers at the face, and a thin film's own quantised bands. This method missed its lab check. The main method differed from 14 measured rises in resistivity of thin single-crystal films, of 6 elemental metals, by a factor of 1.8 on average (all too low), with a guessed roughness or cover and the other face diffuse. In the one magnet it was over fourfold too low. It differed from 12 measured effects of covering or roughening a face by a factor of 2.0 on average, and on differences between one metal's covers did hardly better than predicting none. Nearly all of those measurements are from one laboratory. No compound has a firm check. Earlier calculations of scattering at faces missed too. For adsorbates in eight small cells, a cutoff of 570 eV, a thicker slab and a denser self-consistent mesh each moved drift_lost by at most 1.5%, four times the summed k-points by at most 3% (but one bare face's by 7%), and a deeper and finer relaxation by at most 6%. Cells 1.5 times as wide moved it by at most 3% for four rough faces and by +13% for an oxidised one, and raised four lone adsorbates' cross-sections by 0 to 23%. A smearing of 0.2 eV can itself change a face's reflections. Quantum wave packets, in tight-binding models fitted to DFT, were run on wide unrelaxed films 4 to 10 nm thick, with a lifetime of 15 fs. Their rise over the bulk's resistivity was the following multiple of this model's for the same finite film: 1.07 to 1.4 for rough Cu(111) and Cu(100), 1.4 to 1.6 for rough Rh(111), 1.6 to 2.4 for rough Mo(100), 0.8 to 0.9 for flat Cu(111), 1.2 to 1.3 for flat Rh(111), and 1.6 to 1.9 for flat Mo(100). On flat Cu(100) they gave a rise of 2 to 4%, where this model gives under 0.5%."], "members": [{"member": "Mo(110)", "note": "So thin a layer of TiN can crystallise as it cools, and its scattering then hangs on how its count of atoms fits the cell.", "r²SCAN": 0.737, "PBEsol": 0.757, "LAK": 0.727}, {"member": "Mo(100)", "note": "In this cell the flat bare face is reconstructed, with its outermost atoms 0.25 Å rms off the crystal's period. It may differ in another cell or when warm. So thin a layer of TiN can crystallise as it cools, and its scattering then hangs on how its count of atoms fits the cell. Here each sample formed planes, of 8+30+26+6 or 8+29+29+4 atoms. Sample 1 of the layer is at least partly crystalline: in its most ordered slice of 16 heavy atoms, the strongest Bragg peak off the normal is 0.95 of the way from that of random places to a lattice's. Sample 2 of the layer is at least partly crystalline: in its most ordered slice of 16 heavy atoms, the strongest Bragg peak off the normal is 0.96 of the way from that of random places to a lattice's. Its two samples' drift_lost differs by 0.06. Its own record has a further doubt.", "r²SCAN": 0.711, "PBEsol": 0.719, "LAK": 0.708}, {"member": "Mo(211)", "note": "So thin a layer of TiN can crystallise as it cools, and its scattering then hangs on how its count of atoms fits the cell. Its two samples' drift_lost differs by 0.05.", "r²SCAN": 0.746, "PBEsol": 0.765, "LAK": 0.747}, {"member": "Mo(111)", "note": "So thin a layer of TiN can crystallise as it cools, and its scattering then hangs on how its count of atoms fits the cell. Sample 1 of the layer is at least partly crystalline: in its most ordered slice of 16 heavy atoms, the strongest Bragg peak off the normal is 0.88 of the way from that of random places to a lattice's. Sample 2 of the layer is at least partly crystalline: in its most ordered slice of 16 heavy atoms, the strongest Bragg peak off the normal is 0.92 of the way from that of random places to a lattice's. Its own record has a further doubt.", "r²SCAN": 0.779, "PBEsol": 0.787, "LAK": 0.776}], "agreement": {"margin": 0.02, "all methods": {"on_each_member's_sign": {"agree": 4, "disagree": 0}, "on_each_pair's_order": {"agree": 4, "disagree": 0, "too_close_to_tell": 2}}, "PBEsol against r²SCAN": {"on_each_member's_sign": {"agree": 4, "disagree": 0}, "on_each_pair's_order": {"agree": 5, "disagree": 0, "too_close_to_tell": 1}, "mean_difference": 0.0138, "mean_absolute_difference_as_percent_of_the_mean_size": 1.8, "mean_absolute_difference_in_changes_between_members_as_percent_of_their_mean_size": 22.1}, "LAK against r²SCAN": {"on_each_member's_sign": {"agree": 4, "disagree": 0}, "on_each_pair's_order": {"agree": 4, "disagree": 0, "too_close_to_tell": 2}, "mean_difference": -0.00375, "mean_absolute_difference_as_percent_of_the_mean_size": 0.6, "mean_absolute_difference_in_changes_between_members_as_percent_of_their_mean_size": 15.5}}}, {"quantity": "one face's added resistivity times the film's thickness, in µΩ cm nm", "methods_and_checks": ["Plane-wave PAW DFT in the DFT code gave the probabilities with which the face reflects each Bloch state at the Fermi level of a half-infinite crystal into each other one. Boltzmann's equation then gave what that costs a current along the face, with the crystal's own band velocities and one mean free path for all states. Nothing is fitted. Structures were relaxed in r²SCAN (with rVV10 under a sheet), in cells about 1 nm wide, but for steps and ordered layers. A learned potential first relaxed any defects and roughness, and annealed or melted any cover that was laid at random, which may have ordered. All methods share those structures. Faces and their endings were chosen by their geometry, and not by their energies. drift_lost is 0 for a face that keeps every electron's velocity along it, and 1 for a diffuse one, and it passes 1 where electrons are turned back. One minus it is the specularity that gives a thick film the same resistivity under Fuchs' boundary condition on this crystal's own Fermi surface. That isn't the one that the free-electron formula would fit, nor the share that keeps its wavevector. The added resistivity times the thickness is for one such face on a film that is much thicker than the mean free path, and doesn't depend on that path. Both are means over the current's directions in the face, unless one is named. A point defect's cross-section is the rise in drift_lost over the flat bare face's, times the area for each defect. The atoms are frozen. Left out are roughness on scales beyond the cell, any conduction by surface states or by a covering layer itself, collisions while an electron lingers at the face, and a thin film's own quantised bands. This method missed its lab check. The main method differed from 14 measured rises in resistivity of thin single-crystal films, of 6 elemental metals, by a factor of 1.8 on average (all too low), with a guessed roughness or cover and the other face diffuse. In the one magnet it was over fourfold too low. It differed from 12 measured effects of covering or roughening a face by a factor of 2.0 on average, and on differences between one metal's covers did hardly better than predicting none. Nearly all of those measurements are from one laboratory. No compound has a firm check. Earlier calculations of scattering at faces missed too. For adsorbates in eight small cells, a cutoff of 570 eV, a thicker slab and a denser self-consistent mesh each moved drift_lost by at most 1.5%, four times the summed k-points by at most 3% (but one bare face's by 7%), and a deeper and finer relaxation by at most 6%. Cells 1.5 times as wide moved it by at most 3% for four rough faces and by +13% for an oxidised one, and raised four lone adsorbates' cross-sections by 0 to 23%. A smearing of 0.2 eV can itself change a face's reflections. Quantum wave packets, in tight-binding models fitted to DFT, were run on wide unrelaxed films 4 to 10 nm thick, with a lifetime of 15 fs. Their rise over the bulk's resistivity was the following multiple of this model's for the same finite film: 1.07 to 1.4 for rough Cu(111) and Cu(100), 1.4 to 1.6 for rough Rh(111), 1.6 to 2.4 for rough Mo(100), 0.8 to 0.9 for flat Cu(111), 1.2 to 1.3 for flat Rh(111), and 1.6 to 1.9 for flat Mo(100). On flat Cu(100) they gave a rise of 2 to 4%, where this model gives under 0.5%."], "members": [{"member": "Mo(110)", "note": "So thin a layer of TiN can crystallise as it cools, and its scattering then hangs on how its count of atoms fits the cell.", "r²SCAN": 7.77, "PBEsol": 7.76, "LAK": 7.91}, {"member": "Mo(100)", "note": "In this cell the flat bare face is reconstructed, with its outermost atoms 0.25 Å rms off the crystal's period. It may differ in another cell or when warm. So thin a layer of TiN can crystallise as it cools, and its scattering then hangs on how its count of atoms fits the cell. Here each sample formed planes, of 8+30+26+6 or 8+29+29+4 atoms. Sample 1 of the layer is at least partly crystalline: in its most ordered slice of 16 heavy atoms, the strongest Bragg peak off the normal is 0.95 of the way from that of random places to a lattice's. Sample 2 of the layer is at least partly crystalline: in its most ordered slice of 16 heavy atoms, the strongest Bragg peak off the normal is 0.96 of the way from that of random places to a lattice's. Its two samples' drift_lost differs by 0.06. Its own record has a further doubt.", "r²SCAN": 9.09, "PBEsol": 8.81, "LAK": 9.52}, {"member": "Mo(211)", "note": "So thin a layer of TiN can crystallise as it cools, and its scattering then hangs on how its count of atoms fits the cell. Its two samples' drift_lost differs by 0.05.", "r²SCAN": 8.55, "PBEsol": 8.52, "LAK": 8.86}, {"member": "Mo(111)", "note": "So thin a layer of TiN can crystallise as it cools, and its scattering then hangs on how its count of atoms fits the cell. Sample 1 of the layer is at least partly crystalline: in its most ordered slice of 16 heavy atoms, the strongest Bragg peak off the normal is 0.88 of the way from that of random places to a lattice's. Sample 2 of the layer is at least partly crystalline: in its most ordered slice of 16 heavy atoms, the strongest Bragg peak off the normal is 0.92 of the way from that of random places to a lattice's. Its own record has a further doubt.", "r²SCAN": 9.0, "PBEsol": 8.85, "LAK": 9.23}], "agreement": {"margin": 0.3, "all methods": {"on_each_member's_sign": {"agree": 4, "disagree": 0}, "on_each_pair's_order": {"agree": 4, "disagree": 0, "too_close_to_tell": 2}}, "PBEsol against r²SCAN": {"on_each_member's_sign": {"agree": 4, "disagree": 0}, "on_each_pair's_order": {"agree": 4, "disagree": 0, "too_close_to_tell": 2}, "mean_difference": -0.118, "mean_absolute_difference_as_percent_of_the_mean_size": 1.4, "mean_absolute_difference_in_changes_between_members_as_percent_of_their_mean_size": 21.1}, "LAK against r²SCAN": {"on_each_member's_sign": {"agree": 4, "disagree": 0}, "on_each_pair's_order": {"agree": 5, "disagree": 0, "too_close_to_tell": 1}, "mean_difference": 0.277, "mean_absolute_difference_as_percent_of_the_mean_size": 3.2, "mean_absolute_difference_in_changes_between_members_as_percent_of_their_mean_size": 21.5}}}]}